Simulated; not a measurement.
{"step": "Rh(CH2CHCH2)2* → Rh(CH2CHCH2)* + CH2CHCH2*", "face": "Rh(111)", "about": "Part of a network of reactions for the thermal atomic layer deposition of Rh on itself. The slab was cut from the crystal at rev-vdW-DF2's lattice (a = 3.811 Å), and is 6.6 Å thick, with its lowest 50% of atoms held. In rev-vdW-DF2's tests of this slab with Cl, CO and an adatom, a finer k-mesh than the energies' moved an energy of adsorption by up to 0.01 eV (0.6%), a wider cell (where the site was the same) by 0.04 eV (2.1%), and more held layers by 0.06 eV (3.0%), where the percentages are of those energies' mean size. The clean slab has no moment in rev-vdW-DF2, but r²SCAN+rVV10 has a magnetic state that is 3 meV an atom lower, which isn't used.", "method": "Plane-wave PAW DFT in our DFT code. rev-vdW-DF2 made the structures and vibrations, from starts that learned potentials proposed, and r²SCAN+rVV10, optB88-vdW and RPBE are single points on those structures. optB88-vdW is close kin to rev-vdW-DF2, so their agreement shows little, and RPBE has no dispersion, so it binds large fragments too weakly. A star marks what is adsorbed. Each fragment is alone in its cell on a clean face, where a film that grows is crowded and rough. Energies are electronic, with no zero-point energy unless they say so. The slab is Rh64, with its lowest 32 atoms held, in a cell of 1.01 nm² by 25 Å, with a dipole correction. Its k-mesh is 2×2 shifted for structures and 3×3 shifted for energies, which are extrapolated from a Gaussian smearing of 0.2 eV. Each energy had a search for lower electronic states. rev-vdW-DF2's also tested for a magnet, and the other methods have spin only where it found one. Wavenumbers are with the slab held still, so by the reduced mass the stretch of a bond to one of its atoms is too low, by up to about half where that atom is much the lighter. Reactants and products are each at their lowest found, and apart, from runs that aren't among those timed here. Atoms count as bonded within 1.22 times the sum of their covalent radii plus 0.1 Å, and hollows of different stacking aren't told apart.", "search": "The learned potential PET-MAD began 32 scans, and refined the lowest, which it also tried at 24 other places. Another learned potential climbed from 32 copies of the lowest tops. DFT tried 4 of the lowest paths, and a lower one may exist. Moves between sites and conformers are taken to be faster than the step. One calculator jumped between all these structures, which is the likely cause of any warning on its trajectory's energy.", "known_errors": ["Against 15 barriers of small molecules on Ru, Rh, Ir and NiAl, derived from measurements (three are those of functionals that match molecular beams, one of them RPBE), the mean absolute error was 0.41 eV (46% of the mean size) in rev-vdW-DF2, 0.50 (55%) in r²SCAN+rVV10, 0.35 (39%) in optB88-vdW and 0.16 (18%) in RPBE. On average rev-vdW-DF2 put the 7 from the gas 0.56 eV (77%) too low, the 5 splittings on the surface 0.29 eV (31%) too low and the 3 recombinations 0.28 eV (22%) too high. In rev-vdW-DF2, 29 differences between them of over 0.2 eV (0.87 on average) were 58% off, and 86% had the right sign. So rev-vdW-DF2 missed our pass mark (0.2 eV and 25%, with differences under 50% off and 85% right in sign). RPBE met it. Trends between faces are barely tested. No measured case had a halogen, a precursor or a large ligand, or was on Mo or a silicide.", "In all 26 whole reactions that were checked against tabulated enthalpies (of metal halides, carbonyls and RuO₄), all four methods put the way from the gaseous precursor to the film too far uphill, by a mean 1.6 to 1.9 eV a molecule (47% to 57% of the mean size). Their spread doesn't show this error, and how it's shared among the steps is unknown.", "A random 162 steps were searched again on PET-MAD alone, about three times as hard and from another seed. In rev-vdW-DF2 its top was over 0.1 eV lower (about 14% of a typical barrier) in 24, and that much higher in 11. Only 10 of the lower ones were converged saddles that lead to the products, and those were at most 0.5 eV lower.", "As a test of the program alone, VASP made r²SCAN+rVV10 single points on the same structures for 1099 steps of smaller fragments without spin. Its barriers differed from our DFT code's by a mean 0.004 eV (0.6% of their mean size), and by at most 0.03."], "outcome": "The top is a saddle that was converged on DFT's forces, with a negative curvature along its mode. DFT relaxations from its two sides gave the structures before and after it. Those could stop at 0.05 eV/Å, so either may be a shelf and no true minimum.", "top_above_the_reactants_eV": {"rev-vdW-DF2": 0.36, "r²SCAN+rVV10": 0.34, "optB88-vdW": 0.36, "RPBE": 0.25, "range": "0.11 eV, 34% of their mean size (0.02 eV without RPBE)"}, "reaction_energy_eV": {"rev-vdW-DF2": -0.19, "r²SCAN+rVV10": -0.17, "optB88-vdW": -0.18, "RPBE": -0.44, "range": "0.27 eV, 110% of their mean size (0.02 eV without RPBE)", "signs": "agree"}, "rates": {"about": "By transition-state theory, at kT/h over the highest in free energy of the top and the two sides, with no tunnelling, diffusion or count of equivalent paths. Where two fragments meet, a constant is per site, and is to be multiplied by both coverages. The adsorbate's atoms vibrate harmonically on a rigid slab, with imaginary modes and those under 50 cm⁻¹ raised to that, which understates the entropy of what is loosely bound.", "°C": [200, 300, 400], "forward": {"rev-vdW-DF2_zero_point_change_to_the_top_eV": 0.0, "rev-vdW-DF2_prefactor_over_the_top_at_300_°C_per_s": "1.4e+13", "log10_rate_constant_per_s": {"rev-vdW-DF2": [9.2, 9.9, 10.4], "r²SCAN+rVV10": [9.5, 10.1, 10.6], "optB88-vdW": [9.3, 10.0, 10.5], "RPBE": [10.4, 10.9, 11.3], "range": [1.2, 1.0, 0.9], "range_without_RPBE": [0.3, 0.2, 0.2]}}, "backward": {"rev-vdW-DF2_zero_point_change_to_the_top_eV": -0.04, "rev-vdW-DF2_prefactor_over_the_top_at_300_°C_per_s": "1.8e+12", "log10_rate_constant_per_s": {"rev-vdW-DF2": [6.8, 7.7, 8.4], "r²SCAN+rVV10": [7.2, 8.1, 8.7], "optB88-vdW": [6.9, 7.9, 8.5], "RPBE": [5.4, 6.6, 7.4], "range": [1.8, 1.5, 1.3], "range_without_RPBE": [0.4, 0.4, 0.3]}}}, "in_rev-vdW-DF2": {"apart": {"Rh(CH2CHCH2)2*": "Rh to 3 Rh; C to 1 Rh (×3)", "Rh(CH2CHCH2)*": "Rh to 3 Rh", "CH2CHCH2*": "C to 1 Rh (×3)"}, "along_the_path": {"before": {"eV_against_the_top_on_the_structures_mesh": -0.06, "parting_Rh1–C10_Å": 2.49, "bonded": "Rh to 3 Rh; C to 1 Rh (×3)"}, "top": {"eV_against_the_top_on_the_structures_mesh": 0.0, "parting_Rh1–C10_Å": 2.79, "bonded": "Rh to 3 Rh; C to 1 Rh (×3)"}, "after": {"eV_against_the_top_on_the_structures_mesh": -0.46, "parting_Rh1–C10_Å": 3.67, "bonded": "Rh to 3 Rh; C to 1 Rh (×3)"}}, "at_the_top": {"bonds_to_the_slab_Å": {"Rh1–Rh(s)": [2.5, 2.61, 2.85], "C10–Rh(s)": [2.12], "C13–Rh(s)": [2.23], "C15–Rh(s)": [2.15]}, "own_bonds_Å": {"Rh1–C2": 2.19, "Rh1–C5": 2.09, "C2–C5": 1.42, "Rh1–C7": 2.14, "C5–C7": 1.43, "C10–C13": 1.47, "C13–C15": 1.42}, "bader_charge_e": -0.02, "bader_charges_e": {"Rh1": 0.23, "C2": -0.1, "C5": -0.07, "C7": -0.11, "C10": -0.13, "C13": -0.08, "C15": -0.1}, "work_function_eV": {"clean": 5.43, "with_it": 4.31}, "d_band_centre_of_the_bonded_atoms_when_clean_eV": -1.77, "largest_move_of_a_slab_atom_Å": 0.22, "wavenumbers_cm-1": "67i 40 64 71 75 96 109 131 148 322 333 341 385 388 398 448 506 649 710 722 731 861 886 889 898 905 909 926 972 978 992 1149 1172 1194 1202 1344 1367 1372 1433 1441 1464 2763 2967 2978 2993 3003 3016 3031 3082 3082 3103", "structure_Å": "Rh1 0.00 0.00 2.10; C2 0.56 1.61 3.48; H3 0.42 2.53 2.89; H4 1.51 1.53 4.00; C5 -0.55 0.86 3.93; H6 -0.45 0.16 4.77; C7 -1.71 0.82 3.09; H8 -2.05 1.73 2.59; H9 -2.50 0.10 3.32; C10 2.29 -1.58 2.23; H11 2.00 -0.68 2.82; H12 1.74 -2.47 2.56; C13 3.75 -1.78 2.20; H14 4.10 -2.80 2.39; C15 4.70 -0.73 2.29; H16 5.71 -0.96 2.63; H17 4.35 0.28 2.51; Rh(s) -0.94 -1.24 0.00; Rh(s) 0.47 1.23 -0.02; Rh(s) 1.78 -1.18 0.22; Rh(s) 4.50 -1.17 0.19"}}, "run_times": ["a search for a fragment's poses with the learned potential PET-MAD (81 atoms): 328 s on 16 vCPUs (AMD EPYC).", "a search for a step's saddles with the learned potential PET-MAD (81 atoms): 1,160 s on 16 vCPUs (AMD EPYC).", "rev-vdW-DF2 search for a saddle and its ends in our DFT code, with the learned potential PET-MAD choosing the steps, 2 runs (81 atoms): 397 to 949 s each on 16 vCPUs (AMD EPYC).", "rev-vdW-DF2 relaxation of a slab in our DFT code (64 atoms): 27 s on 16 vCPUs (AMD EPYC).", "rev-vdW-DF2 single point on a slab in our DFT code, with a search for lower electronic states, 3 runs (64 to 81 atoms): 18 to 310 s each on 16 vCPUs (AMD EPYC).", "r²SCAN+rVV10 single point on a slab in our DFT code, with a search for lower electronic states, 2 runs (64 to 81 atoms): 101 to 126 s each on 16 vCPUs (AMD EPYC).", "optB88-vdW single point on a slab in our DFT code, with a search for lower electronic states, 2 runs (64 to 81 atoms): 38 to 40 s each on 16 vCPUs (AMD EPYC).", "RPBE single point on a slab in our DFT code, with a search for lower electronic states, 2 runs (64 to 81 atoms): 29 to 38 s each on 16 vCPUs (AMD EPYC).", "searches for saddles and their ends with a learned potential, and not DFT (81 atoms): 29 s on one shared H100.", "rev-vdW-DF2 force constants of an adsorbate by finite differences in our DFT code, 3 runs (81 atoms): 545 to 652 s each on 16 vCPUs (AMD EPYC)."]}